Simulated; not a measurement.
{"formula": "ZnPt(CN)4", "space_group": "P4_2/mcm", "property": "point defect", "of": {"defect": "N vacancy"}, "method": {"name": "r²SCAN supercell at one k-point, searched from several starting structures in PBEsol, corrected for its size, and set against HSE06's band edges", "program": "VASP 6.6.1, with our DFT code for the band edges and the permittivity, and pydefect 0.10.1 for the correction", "known_error": "Seven anion vacancies' levels were 0.6 eV from measured ones on average; formation energies were 0.5 eV off for Schottky and Frenkel pairs, nearly all in halides, and a like calculation of neutral oxygen vacancies was 0.8 eV off."}, "notes": ["Charges from +3 to −1 were calculated, in a supercell of 80 atoms whose images lie 10.7 Å apart. There, at one mean-value k-point, away from Γ, VASP relaxed nine defect structures with PBEsol, and then, with r²SCAN, the best at each charge that the defect held. A relaxation stops, often at its first step in the second functional, once it is predicted to gain under 4 meV more in the first or 8 meV in the second, and that gain is counted. One that runs out of steps may have up to 50 meV left. The size correction (after Kumagai and Oba) uses a static permittivity of 3.2 to 3.8 by axis.", "The band edges are HSE06's, by our DFT code, 5.5 eV apart. Aligned by the mean electrostatic potential, HSE06's valence-band top lies 0.63 eV below r²SCAN's, and its conduction-band bottom 0.47 eV above r²SCAN's, whose gap is 4.43 eV with the supercell's settings. These values leave out spin–orbit coupling, which narrows the ground state's gap by 0.32 eV. Unless it is said below, a deep level stays put while those edges move, so its depth changes by that edge's shift.", "Each charge's spin was chosen at a k-point that splits degenerate levels, and in PBEsol unless another came close there, so a higher one may be the true one.", "The remaining notes are on the crystal's structure and ground state.", "The gap in r²SCAN is typically 20 to 30% too narrow, by our tests.", "With spin–orbit coupling a gap in r²SCAN is usually too narrow, so it needn't be nearer the real one than the gap without."], "caution": "Some of these results are doubtful; see the notes after them.", "values": {"stable_charges": null, "transition_levels": null, "formation_energy_with_fermi_level_at_valence_band_top_eV": null, "formation_energy_with_fermi_level_in_mid_gap_eV": null}, "structure": {"cell": {"a": 5.357, "c": 13.429}, "sites": [["Zn", "2b", 0, 0, 0.25], ["Pt", "2c", 0.5, 0.5, 0], ["C", "8o", 0.3154, 0.3154, 0.1033], ["N", "8o", 0.2055, 0.2055, 0.1631]], "relaxed_in": "r²SCAN", "starting_structure": "a measured one from the Crystallography Open Database"}, "ground_state": {"method": "r²SCAN", "program": "our DFT code", "energy_above_hull_meV_per_atom": 225, "magnetic_order": "none"}, "notes_on_the_results": {"notes": ["The defect's levels aren't settled, since at a charge of +3 and +2 a run didn't finish or didn't settle.", "The study goes on without counting those runs of the defect, so none of the numbers below is settled. That leaves no calculated state at a charge of +3 and +2, though one there may be stable. It may lie far lower, so any formation energy below may be far too high, and any charge beyond those that were calculated is a guess. As the Fermi level rises through the gap, the defect's charge goes from +1 to 0, then −1. (+1/0) lies 1.56 eV above the valence-band top and 3.96 eV below the conduction-band bottom. (0/−1) lies 4.03 eV above the valence-band top and 1.50 eV below the conduction-band bottom.", "At a charge of +1, its nearest C (at first 1.16 Å away) moves about 0.2 Å inwards. At a charge of 0, with one unpaired electron and 71% of the atoms' spin on one C, its nearest C (at first 1.16 Å away) moves about 0.45 Å inwards. At a charge of −1, with two unpaired electrons and 82% of the atoms' spin on one C, its nearest C (at first 1.16 Å away) moves about 0.4 Å inwards.", "Formation energy, not settled: 4.82 eV with the Fermi level in mid-gap (3.25 eV at the valence-band top and 3.32 eV at the conduction-band bottom), with a chemical potential, counted from the element at 0 K, of 0.00 eV for N. By these energies the crystal can't form from N₂ at 1000 K and 1 bar (−1.03 eV for N), so, of the growths that its competing phases allow, the one that needs the least of that gas is taken, whether or not it is the best. These energies put the crystal 219 meV per atom above its competing phases of other formulas, so it is taken as level with them, which narrows the chemical potentials' range or fixes them.", "At a charge of +1 the defect can capture an electron from the conduction-band bottom, which frees 3.96 eV. Its luminescence isn't settled, since its levels aren't, so these numbers are only for information. The atoms then move, by 8.8 amu^½ Å in mass-weighted distance, and give 1.22 eV to phonons, so the emission peaks at 2.74 eV. Of that relaxation, 0.13 eV is the correction for the cell's size, mostly for the ions' polarisation beyond it. The motion and its forces are only those within the cell. By the forces that set off that motion, the phonons' mean energy is 46 meV, and so the Huang–Rhys factor is 27. That makes the band 0.56 eV wide at half its height in the cold, and 0.66 eV at 300 K. The two states' parabolas cross 1.5 eV up, which is the classical barrier to capture without light. Any error in HSE06's gap passes into these energies.", "At a charge of +3 and +2 at least one starting structure didn't settle, or rearranged the whole cell, and is left out."]}, "run_times": {"this_property": ["Our DFT code, r²SCAN single point (20 atoms, 32 k-points): 7 s on 4 vCPUs (AMD EPYC).", "Our DFT code, HSE06 single point with band energies (20 atoms, 16 k-points, bands at 2 k-points): 55 s on 16 vCPUs (AMD EPYC).", "Our DFT code, r²SCAN single point with band energies (20 atoms, 64 k-points, bands at 4 k-points): 14 s on 4 vCPUs (AMD EPYC).", "Our DFT code, r²SCAN DFPT Γ-point phonons, permittivity and Born charges with their ground state (20 atoms, 32 k-points, further k-points of its own for the field's response): 36 s on 16 vCPUs (AMD EPYC).", "pydefect, finite-size charge corrections, 7 runs: 2 to 3 s each on 4 vCPUs, summing to 15 s.", "Its runs, timed or not, include those on the perfect crystal, and any on an element, but not those behind its hull of competing phases."]}}